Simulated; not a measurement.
{"formula": "BaS3", "space_group": "P-42_1m", "property": "effective masses", "method": {"name": "r²SCAN+rVV10 without spin–orbit coupling or phonons, as the bare bands' conductivity masses, averaged over each edge's carriers at 300 K", "program": "The DFT code and BoltzTraP2 26.3.1", "known_error": "In our tests against HSE06 with spin–orbit coupling, r²SCAN's mean masses were 8% off for the electrons of 12 semiconductors and 13% off for the holes of nine, which were mostly too light."}, "notes": ["A carrier's mass is the harmonic mean over directions.", "The distance to the next band is the least at one k-point, among the states within 0.1 eV of the edge.", "Spin–orbit coupling splits a degenerate valence top, and can make the holes' density-of-states mass lighter.", "Coordinates of k are in the reciprocal axes of the conventional cell.", "The remaining notes are on the crystal's structure and ground state.", "The gap in r²SCAN+rVV10 is typically 20 to 30% too narrow, by our tests."], "caution": "The crystal's structure or ground state is in some doubt; see the notes after the results.", "structure": {"cell": {"a": 6.874, "c": 4.16}, "sites": [["Ba", "2a", 0, 0, 0], ["S", "2c", 0, 0.5, 0.207], ["S", "4e", 0.1798, 0.6798, 0.4774]], "relaxed_in": "r²SCAN+rVV10", "starting_structure": "a calculated one from the Materials Project"}, "values": {"electron_mass_mₑ": 0.78, "electron_masses_by_direction_mₑ": {"in the ab plane": 0.58, "along c": 2.6}, "electron_density_of_states_mass_mₑ": 1.4, "effective_density_of_conduction_states_at_300_K_per_cm3": 4e+19, "conduction_bottom_at": "near k = (0, 0, 0.1)", "distance_to_the_next_conduction_band_eV": 0.08, "hole_mass_mₑ": 1.5, "hole_masses_by_direction_mₑ": {"in the ab plane": 1.6, "along c": 1.4}, "hole_density_of_states_mass_mₑ": 2.3, "effective_density_of_valence_states_at_300_K_per_cm3": 8.7e+19, "valence_top_at": "Γ", "distance_to_the_next_valence_band_eV": 0.0}, "ground_state": {"method": "r²SCAN+rVV10", "program": "dft", "energy_above_hull_meV_per_atom": 0, "magnetic_order": "none"}, "notes_on_the_results": {"notes": ["The conduction band comes within 0.02 eV of its bottom at Γ too.", "Two bands meet at the valence top.", "The remaining notes are on the crystal's structure and ground state.", "Learned potentials relaxed some other structures of this formula and put them higher, and DFT didn't calculate them, so one may still be lower."]}, "run_times": {"this_property": ["r²SCAN+rVV10 single point with band energies, 4 runs (8 atoms, 48 k-points): from 5 s (bands at 1 k-point) to 19 s (bands at 152 k-points) on 4 vCPUs, summing to 40 s.", "r²SCAN+rVV10 single point with band energies (8 atoms, 48 k-points, bands at 234 k-points): 3 s on one H100 GPU.", "r²SCAN+rVV10 single point with band energies, 2 runs (8 atoms, 48 k-points, bands at 320 k-points): 12 to 15 s each on 16 vCPUs (AMD EPYC).", "BoltzTraP2, band interpolation and Boltzmann transport (8 atoms, 4 bands, 401 irreducible k-points): 14 s on 4 vCPUs (AMD EPYC).", "Together these used 11 vCPU-minutes and 3 s of an H100."]}}